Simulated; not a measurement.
{"formula": "RbH2I3O9", "space_group": "P1", "property": "surface energy and band edges", "of": {"face": "(0 0 1)", "terminations": ["IO (out of IO2), with H (out of HI) at 0.17 Å and O at 0.62 Å beneath it as cut", "I (out of HI), with O (out of IO2) at 0.23 Å and O at 0.80 Å beneath it as cut"]}, "method": {"name": "r²SCAN on a slab, with HSE06 for the band edges that are marked so", "program": "dft", "known_error": "In our tests on ten faces, ionisation energies were on average 0.4 eV off in HSE06 and 0.8 in r²SCAN, and up to 1.1 and 1.7 too low (MgO), and seven faces' affinities 0.3 and 0.4 eV off on average, and up to 0.9 and 1.2; the surface energy is untested."}, "notes": ["The band edges are the crystal's own, and leave out the face's states in the gap, which either side may hold.", "The cut isn't flat, but goes round some atoms.", "The cut breaks 3.5 Rb–O (2.93 to 3.10 Å) and 1.8 I–O (2.48 Å) bonds per nm², besides 1.8 H–O (1.72 Å) contacts, for the two new faces together.", "The slab's two sides differ, so its energy and stress are their means, and any pair of numbers is in the order of the terminations.", "The slab is bare and stoichiometric. A learned potential (PET-OMat) chose its cut and starting positions, from which r²SCAN relaxed it, with its middle held. A reconstruction may have been missed.", "The values leave out spin–orbit coupling.", "The remaining notes are on the crystal's structure and ground state.", "The gap in r²SCAN is typically 20 to 30% too narrow, by our tests."], "caution": "Some of these results are doubtful; see the notes after them.", "values": {"mean_surface_energy_J_per_m2": 0.33, "ionisation_energy_eV": [6.28, 5.89], "electron_affinity_eV": [2.29, 1.9], "ionisation_energy_hse06_eV": [6.85, 6.4], "electron_affinity_hse06_eV": [2.01, 1.55], "empty_surface_states_below_conduction_bottom_eV": 0.59, "mean_tensile_surface_stress_averaged_over_directions_N_per_m": -0.1, "outer_atoms_move_out_from_slab_middle_A": [{"O": 0.26, "I": 0.0}, {"I": -0.18}]}, "structure": {"cell": {"a": 7.482, "b": 7.591, "c": 8.245, "alpha": 77.96, "beta": 85.04, "gamma": 82.76}, "sites": [["Rb", "1a", 0, 0, 0], ["Rb", "1a", 0.2767, 0.63, 0.3044], ["H", "1a", 0.1271, 0.8703, 0.6398], ["H", "1a", 0.1652, 0.3113, 0.6815], ["H", "1a", 0.5654, 0.2275, 0.4782], ["H", "1a", 0.7156, 0.4057, 0.8189], ["I", "1a", 0.2992, 0.5148, 0.8151], ["I", "1a", 0.4918, 0.1343, 0.2321], ["I", "1a", 0.5409, 0.9434, 0.8007], ["I", "1a", 0.7482, 0.6876, 0.4878], ["I", "1a", 0.7844, 0.5016, 0.0652], ["I", "1a", 0.9771, 0.1483, 0.4664], ["O", "1a", 0.0022, 0.5773, 0.0563], ["O", "1a", 0.0472, 0.355, 0.5002], ["O", "1a", 0.1034, 0.0015, 0.6488], ["O", "1a", 0.1792, 0.6534, 0.6457], ["O", "1a", 0.2297, 0.287, 0.7861], ["O", "1a", 0.2734, 0.0584, 0.2426], ["O", "1a", 0.3763, 0.7886, 0.9009], ["O", "1a", 0.4482, 0.2426, 0.4249], ["O", "1a", 0.4534, 0.3532, 0.0944], ["O", "1a", 0.5212, 0.4798, 0.7162], ["O", "1a", 0.5509, 0.851, 0.4999], ["O", "1a", 0.5955, 0.0179, 0.985], ["O", "1a", 0.6788, 0.6124, 0.308], ["O", "1a", 0.7409, 0.7832, 0.7954], ["O", "1a", 0.7581, 0.1626, 0.5759], ["O", "1a", 0.8251, 0.2812, 0.2043], ["O", "1a", 0.8308, 0.3875, 0.8754], ["O", "1a", 0.9103, 0.8381, 0.3819]], "relaxed_in": "r²SCAN", "starting_structure": "a measured one from the Crystallography Open Database", "slab": {"atoms": 90, "thickness_A": 24.1, "surface_cell": {"a": 7.48, "b": 7.59, "gamma": 82.8}}}, "ground_state": {"method": "r²SCAN", "program": "dft", "energy_above_hull_meV_per_atom": 0, "magnetic_order": "none"}, "notes_on_the_results": {"notes": ["Relaxing moves H atoms by up to 1.1 Å, so the values are of a face that has rearranged, and may no longer end as it was cut.", "Another cut of this face gives 0.26 J/m², as the mean of its two sides.", "Another cut of this face, which the learned potential puts about as low or lower, wasn't calculated to the end or failed a check."]}, "run_times": {"this_property": ["The learned potential PET-OMat, first guess at the structure, which DFT may not use (30 atoms): 16 s on 4 vCPUs (AMD EPYC).", "The learned potential PET-OMat, screening and relaxations of candidate slabs, 6 runs: from 3.6 min (at most 128 atoms, 1 face) to 21 min (at most 128 atoms, 13 faces) on 16 vCPUs (AMD EPYC), summing to 50 min.", "r²SCAN single point, 27 runs: from 10 s (30 atoms, 3×3×3 k-mesh) to 11 min (180 atoms, 28 k-points, cell with vacuum) on 16 vCPUs, summing to 52 min.", "r²SCAN relaxation in a fixed cell, 4 runs (9 k-points, cell with vacuum): from 57 s (60 atoms, 10 steps) to 2.3 min (90 atoms, 11 steps) on 16 vCPUs (AMD EPYC), summing to 7.3 min.", "r²SCAN single point with band energies, 3 runs: from 11 s (30 atoms, 3×3×3 k-mesh, bands at 1 k-point) to 1.7 min (90 atoms, 9 k-points, bands at 20 k-points, cell with vacuum) on 16 vCPUs (AMD EPYC), summing to 3.3 min.", "r²SCAN single point with band energies (30 atoms, 18 k-points, bands at 1 k-point): 25 s on 4 vCPUs (AMD EPYC).", "HSE06 single point with band energies (30 atoms, 18 k-points, bands at 4 k-points): 58 s on 16 vCPUs (AMD EPYC).", "HSE06 single point, 2 runs (60 atoms, 4 k-points, cell with vacuum): 47 to 62 s each on 16 vCPUs (AMD EPYC).", "Together these used 31 vCPU-hours.", "These runs were for 10 cuts of its faces together."]}}